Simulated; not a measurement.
{"formula": "BaInF5", "space_group": "P2_12_12_1", "property": "relaxed structure and formation energy", "method": {"name": "r²SCAN", "program": "dft", "known_error": "On oxides and halides in our tests, it missed measured formation enthalpies by 0.07 eV per atom and volumes by 1% on average. Its competing phases and elements may have used any of our builds. Put on one zero, their energies agreed within 0.13 meV per atom in nine of ten, but about one magnetic run in fifty ended in another state."}, "notes": ["DFT took every step of the relaxation. No distortion of lower symmetry was looked for, except any that an order of spins or orbitals brings, so the crystal may be unstable against one.", "The hull is built from a list of measured and predicted phases of these elements, in the same method. Most of those were relaxed by a learned potential and then loosely by DFT, which in a few left the potential's cell as it was.", "A label such as F1 counts that element's sites, in the structure's order.", "The formation energy is relative to bcc Ba, tetragonal In and F₂ molecules.", "The gap of a halide in r²SCAN is typically 25 to 35% too narrow, by our tests."], "caution": "Some of these results are doubtful; see the notes after them.", "values": {"formation_energy_eV_per_atom": -3.417, "energy_above_hull_meV_per_atom": 36, "cohesive_energy_eV_per_atom": 4.68, "band_gap_eV": 5.15, "gap_is_direct": true, "least_direct_gap_eV": 5.15, "density_g_per_cm3": 5.79, "volume_Å3_per_atom": 14.23, "magnetic_order": "none", "dimensions_of_bonding": 3, "is_polar": false, "nearest_neighbours_Å": {"In–F": 2.09, "Ba–F": 2.64}, "neighbours": {"Ba": "10 F at 2.64 to 2.86 Å", "In": "7 F at 2.09 to 2.33 Å", "F1 and F2": "2 In at 2.09 to 2.33 Å (147 to 149° apart) and 1 Ba at 2.71 to 2.75 Å", "F3": "1 In at 2.13 Å and 2 Ba at 2.75 and 2.86 Å", "F4 and F5": "1 In at 2.10 to 2.14 Å and 3 Ba at 2.64 to 2.82 Å"}, "shortest_distances_of_other_pairs_Å": {"Ba–In": 3.76}, "lowest_mixture_of_other_formulas": [{"formula": "Ba3In2F12", "space_group": "P4/mbm", "share_of_atoms": 0.607, "formation_energy_eV_per_atom": -3.603, "structure_is_from": "the Materials Project"}, {"formula": "BaIn2F8", "space_group": "C2/m", "share_of_atoms": 0.393, "formation_energy_eV_per_atom": -3.22, "structure_is_from": "Alexandria"}], "energy_above_that_mixture_meV_per_atom": 36}, "structure": {"cell": {"a": 4.684, "b": 5.471, "c": 15.554}, "sites": [["Ba", "4a", 0.251, 0.0036, 0.3264], ["In", "4a", 0.1946, 1.005, 0.5707], ["F", "4a", -0.0281, 0.175, 0.47], ["F", "4a", 0.0422, 0.1581, 0.9789], ["F", "4a", 0.2074, 0.5067, 0.865], ["F", "4a", 0.2469, 0.7568, 0.1788], ["F", "4a", 0.2272, 0.2481, 0.1698]], "relaxed_in": "r²SCAN", "before_relaxation": {"source": "a guess, made by putting other elements into another crystal's structure, and relaxing or resizing it with learned potentials", "space_group": "P2_12_12_1", "cell": {"a": 5.298, "b": 5.955, "c": 14.554}, "sites": [["Ba", "4a", 0.249, 0.154, 0.338], ["In", "4a", 0.1722, 0.8664, 0.5882], ["F", "4a", 0.0041, 0.1349, 0.5265], ["F", "4a", 0.0845, 0.1393, 0.9751], ["F", "4a", 0.0851, 0.3687, 0.8046], ["F", "4a", 0.113, 0.9381, 0.1754], ["F", "4a", 0.1717, 0.4107, 0.1484]]}}, "notes_on_the_results": {"notes": ["The crystal's relaxation moved far from the starting structure.", "Through its 10 F, Ba shares a face with 1 In, edges with 6 Ba and 4 In, and corners with 2 Ba and 1 In. Through its 7 F, In shares a face with 1 Ba, edges with 4 Ba, and corners with 1 Ba and 4 In.", "Started from a learned potential's guess instead, DFT ends with 28 of the 28 atoms over 0.15 Å from the places that are given, by up to 1.08 Å for In, in a cell that is strained by up to 12%. That is 38 meV higher for all 28 atoms together.", "Another structure of this formula, one from the Materials Project in space group P2_1/c, lies 15 meV per atom below the crystal. That structure has a formation energy of −3.432 eV per atom and 16.2 Å³ per atom, and is listed with 56 atoms in its primitive cell. On its own mesh of k-points, that structure's gap is 5.8 eV in r²SCAN.", "No moments survive from a start with parallel spins.", "The band gap is direct, at Γ. The valence bands are as high at a point near k = (0.02, 0.17, 0.08), to within 0.01 eV. Here k is in the reciprocal axes of the conventional cell."]}, "run_times": {"relaxation_and_ground_state": ["The learned potential PET-MAD, first guess at the structure, which DFT may not use (28 atoms): 14 s on 4 vCPUs (Intel Xeon).", "r²SCAN single point, 2 runs (28 atoms, 24 k-points, spin-polarised): 28 to 32 s each on 4 vCPUs (AMD EPYC).", "r²SCAN single point, 2 runs (28 atoms, 100 k-points): 14 s each on 16 vCPUs (AMD EPYC).", "r²SCAN relaxation, 3 runs (28 atoms): from 7 s (24 k-points, 2 steps) to 21 s (18 k-points, 13 steps) on 16 vCPUs, summing to 39 s.", "r²SCAN relaxation (28 atoms, 16 k-points, 2 steps): 12 s on 4 vCPUs (AMD EPYC).", "r²SCAN single point with band energies (28 atoms, 24 k-points, bands at 57 k-points): 21 s on 16 vCPUs (AMD EPYC).", "r²SCAN single point with band energies (28 atoms, 24 k-points, bands at 11 k-points): 24 s on 4 vCPUs (AMD EPYC).", "Together these used 31 vCPU-minutes."]}}